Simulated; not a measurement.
{"formula": "Zn2MoO4(TeO3)", "space_group": "P2_1", "property": "point defect", "of": {"defect": "F on O's site", "site": ["O", "2a", 0.2522, 0.9891, 0.0487]}, "method": {"name": "HSE06 supercell at one k-point, with the atoms held where r²SCAN left them after a search in PBEsol, and corrected for its size", "program": "VASP 6.6.1, with our DFT code for the band gap and the permittivities, and pydefect 0.10.1 for the correction"}, "notes": ["VASP then ran HSE06 on three of the defect's structures and on the perfect cell, with the atoms held. Those are the states that were stable in r²SCAN or might become so, and the hybrid hasn't tested any other charge. The valence-band top is the perfect cell's highest level, moved by r²SCAN's step from its k-point to the true top, and the gap of 4.8 eV is HSE06's by our DFT code. These values leave out spin–orbit coupling, which hardly changes the ground state's gap.", "Only the nearest neighbours are listed, so longer bonds may be left out.", "In such a compound of Mo, HSE06's gap may be too wide as well as too narrow, and the levels' depths err with it.", "The remaining notes are on the crystal's structure and ground state.", "In a wide-gap oxide of Ti, V, Nb, Ta, Mo or W, the gap in r²SCAN is typically 0 to 15% below the measured edge of absorption, by our tests."], "caution": "Some of these results are doubtful; see the notes after them.", "values": {"host_band_gap_eV": 4.8, "stable_charges": null, "transition_levels": [{"charges": "+1/-1", "above_valence_band_eV": null, "below_conduction_band_eV": null}]}, "structure": {"cell": {"a": 5.163, "b": 8.43, "c": 7.267, "beta": 99.53}, "sites": [["Zn", "2a", 0.0233, 0, 0.2616], ["Zn", "2a", 0.4476, 0.176, 0.9859], ["Mo", "2a", 0.4227, 0.67, 0.4832], ["Te", "2a", 0.0141, 0.8886, 0.8574], ["O", "2a", 0.1882, 0.346, 0.954], ["O", "2a", 0.2057, 0.6972, 0.8689], ["O", "2a", 0.2212, 0.5204, 0.5522], ["O", "2a", 0.2454, 0.8484, 0.4473], ["O", "2a", 0.2522, 0.9891, 0.0487], ["O", "2a", 0.2872, 0.1935, 0.3453], ["O", "2a", 0.4966, 0.1096, 0.7337]], "relaxed_in": "r²SCAN", "starting_structure": "a measured one from the Crystallography Open Database"}, "ground_state": {"method": "r²SCAN", "program": "our DFT code", "energy_above_hull_meV_per_atom": 0, "magnetic_order": "none"}, "notes_on_the_results": {"notes": ["Charges from +1 to −1 were calculated, in a supercell of 66 atoms whose images lie 9.6 Å apart. There, at one mean-value k-point, away from Γ, VASP relaxed 14 defect structures with PBEsol, and then, with r²SCAN, the best at each charge that the defect held. A relaxation stops, often at its first step in the second functional, once it is predicted to gain under 4 meV more in the first or 8 meV in the second, and that gain is counted. One that runs out of steps may have up to 50 meV left. The size correction (after Kumagai and Oba) uses a static permittivity of 9.0 to 11.9 by axis. Of three sites it is on the one that is lowest at a charge of +1, by 0.59 and 0.72 eV in PBEsol. Its other charges were started only there, and on another site its levels may differ. Of the seven sites that O has, only three were calculated.", "The study in r²SCAN has these doubts. At a charge of −1, but for the move of the conduction-band bottom to HSE06's, electrons are bound hardly more deeply than in the perfect crystal, if at all, and may lie on the host. So that charge isn't counted. Whether a charge more negative than +1 is stable isn't known, since that turns on an energy that this method can't give. The hybrid ran only on its structures, so a level beside a charge of −1 isn't settled here either.", "As the Fermi level rises through the gap, the defect's charge seems to go from +1 to −1. (+1/−1) isn't settled, and came out 3.89 eV above the valence-band top and 0.91 eV below the conduction-band bottom. It takes more than one electron at once (negative U), and there the charge 0 lies 0.11 eV higher.", "Counting from the valence-band top, the study from r²SCAN's energies, in the same gap, has (+1/−1) at 3.74 eV. Not all of that study's levels are settled.", "At a charge of +1, it has 2 Zn at 2.11 to 2.28 Å and 1 Te at 2.14 Å, where O had 1 Te at 1.90 Å and 2 Zn at 1.97 to 2.10 Å. At a charge of −1, it has 2 Zn at 2.02 to 2.11 Å, where O had 1 Te at 1.90 Å and 2 Zn at 1.97 to 2.10 Å (of which 1 Te is now 2.85 Å away), and lies 1.0 Å off the site."], "on_the_method": {"known_error": "Twenty donors' levels were 0.13 eV from measured ones on average, but the eight deeper than 0.1 eV were 0.3 off and the worst 1.2."}}, "run_times": {"this_property": ["Our DFT code, r²SCAN single point (22 atoms, 36 k-points): 15 s on 4 vCPUs (AMD EPYC).", "Our DFT code, HSE06 single point with band energies (22 atoms, 20 k-points, bands at 1 k-point): 78 s on 16 vCPUs (AMD EPYC).", "Our DFT code, r²SCAN single point with band energies (22 atoms, 72 k-points, bands at 4 k-points): 12 s on 16 vCPUs (AMD EPYC).", "Our DFT code, r²SCAN DFPT Γ-point phonons, permittivity and Born charges with their ground state (22 atoms, 36 k-points, further k-points of its own for the field's response): 92 s on 16 vCPUs (AMD EPYC).", "pydefect, finite-size charge corrections, 15 runs: 2 to 3 s each on 4 vCPUs (AMD EPYC), summing to 32 s.", "Its runs, timed or not, include those on the perfect crystal, and the semilocal search for the defect's structures."]}}